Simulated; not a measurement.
{"formula": "C11H10BrF3N2O3S", "space_group": "P-1", "property": "band gap", "method": {"name": "HSE06, without phonons or spin–orbit coupling, but for the values that name the coupling", "program": "dft", "known_error": "In our tests on crystals of molecules or rare-gas atoms, HSE06's gap was 2 to 4.6 eV narrower than our G₀W₀'s and 3.8 narrower than one measured band gap, though 0.3 above one edge of absorption."}, "notes": ["Coordinates of k are in the reciprocal axes of the conventional cell."], "values": {"band_gap_eV": 5.04, "gap_type": "indirect", "valence_top_at": "zone-boundary point k = (0, 0, 0.5)", "conduction_bottom_at": "zone-boundary point k = (0.5, −0.5, 0)", "least_direct_gap_eV": 5.07, "least_direct_gap_at": "zone-boundary point k = (0.5, −0.5, 0)", "band_gap_with_spin_orbit_eV": 5.04}, "structure": {"cell": {"a": 6.691, "b": 10.369, "c": 10.586, "alpha": 98.01, "beta": 102.77, "gamma": 103.43}, "sites": [["C", "2i", -0.007, 0.1315, 0.3034], ["C", "2i", 0.0207, 0.8269, 0.8167], ["C", "2i", 0.054, 0.3096, 0.182], ["C", "2i", 0.0851, 0.2271, 0.4195], ["C", "2i", 0.1422, 0.4008, 0.3013], ["C", "2i", 0.2982, 0.8484, 0.3485], ["C", "2i", 0.3767, 0.5978, 0.8857], ["C", "2i", 0.429, 0.1364, 0.1066], ["C", "2i", 0.4561, 0.6867, 0.0067], ["C", "2i", 0.4443, 0.1789, 0.9895], ["C", "2i", 0.4892, 0.7695, 0.7757], ["H", "2i", 0.0637, 0.9742, 0.6923], ["H", "2i", 0.0437, 0.3454, 0.0899], ["H", "2i", 0.0854, 0.8995, 0.9093], ["H", "2i", 0.1034, 0.2032, 0.5173], ["H", "2i", 0.1993, 0.5087, 0.3073], ["H", "2i", 0.292, 0.4925, 0.8743], ["H", "2i", 0.3496, 0.0332, 0.1082], ["H", "2i", 0.378, 0.1089, 0.8953], ["H", "2i", 0.4374, 0.6514, 0.096], ["H", "2i", 0.4981, 0.7953, 0.6809], ["O", "2i", 0.0672, 0.644, 0.1599], ["O", "2i", 0.0872, 0.8735, 0.1209], ["O", "2i", 0.1149, 0.2141, 0.7289], ["N", "2i", 0.1571, 0.3577, 0.4154], ["N", "2i", 0.3967, 0.6405, 0.7743], ["S", "2i", 0.0564, 0.7794, 0.209], ["Br", "2i", 0.2789, 0.498, 0.593], ["F", "2i", 0.304, 0.7686, 0.4382], ["F", "2i", 0.3019, 0.9717, 0.4099], ["F", "2i", 0.4758, 0.86, 0.3074]], "relaxed_in": "r²SCAN+rVV10", "starting_structure": "a measured one from the Crystallography Open Database"}, "ground_state": {"method": "r²SCAN+rVV10", "program": "dft", "energy_above_hull_meV_per_atom": 330, "band_gap_eV": 3.81, "magnetic_order": "none"}, "notes_on_the_results": {"notes": ["Spin–orbit coupling doesn't change the gap in r²SCAN on this structure, and so is taken not to change HSE06's."]}, "run_times": {"this_property": ["HSE06 single point with band energies (62 atoms, 12 k-points, bands at 7 k-points): 40 s on 32 vCPUs (Intel Xeon).", "r²SCAN single point, 2 runs (62 atoms): 5 s (18 k-points) and 28 s (72 k-points) on 16 vCPUs.", "r²SCAN single point with band energies, 2 runs (62 atoms, 18 k-points): 32 s (bands at 96 k-points) and 45 s (bands at 46 k-points) on 16 vCPUs (Intel Xeon).", "r²SCAN+SOC single point with band energies (62 atoms, 18 k-points, with a search for the band edges over many further k-points): 24 s on 16 vCPUs (AMD EPYC).", "Together these used 57 vCPU-minutes.", "Of these, the runs added for a study of the band edges with spin–orbit coupling (methods run: r²SCAN, r²SCAN+SOC) used 36 vCPU-minutes.", "A calculation may also rest on runs that weren't added for it."]}}